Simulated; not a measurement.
{"material": "amorphous Ge₀.₆Si₀.₄O₂ on Si", "family": "amorphous insulators on silicon, germanium and other cubic channels", "design": {"channel": "Si", "host": "Ge", "guest": "Si", "share": 0.4, "nitrogen": 0}, "what": "one cell of amorphous Ge₀.₆Si₀.₄O₂", "formula": "Ge23O76Si15", "method": "Quenched from the melt with the learned potential PET-MAD, which also gave the vibrations, and relaxed with its cell in r²SCAN (our DFT code). The gap with vibrations is from one snapshot, so its difference from the gap at rest is noisy. A gap is at Γ. It passes over one filled level for every 20 anions, and up to as many empty ones that are spread over fewer than ten atoms. The optical permittivity is from r²SCAN in VASP.", "check_against_measurements": {"summary": "This method failed its check, against internal photoemission from one group on 12 channels and photoemission from seven groups on silicon. Between channels, a change in the insulator's conduction edge over the channel's valence edge was 0.68 eV off (root mean square), where 0.5 was allowed and predicting no change gives 0.70. A change of insulator was 0.69 eV off for electrons, against 0.64, and 0.87 for holes, against 0.92. Without silica, both were about twice as far off as predicting no change. Against internal photoemission, the conduction edges of insulators other than silica lay 0.5 eV too low on silicon, on average, and 0.5 eV too high on germanium. Barriers for holes were 0.7 eV too high on average, and Al₂O₃'s and HfO₂'s on silicon 0.9 to 2.3 eV too high. Nine of the alloy channels weren't compared, SiGe among them. The channel's gap, which the barrier for electrons subtracts, is unchecked, as are the density, the permittivity and the bonds.", "properties": {}}, "caveats": ["By our own rule, a cell is partly crystallised if its cations' strongest Bragg peak is over half a perfect crystal's. Glassy ones have 0.15 to 0.4 of it, and some lie between.", "The hybrid's gaps of these glasses can miss those of real films by about 2 eV either way. Silica's is 9.9 eV against a measured 8.9 (Afanas'ev and Stesmans, 2000)."], "quench_ps": 13.8, "partly_crystallised": false, "density_g_cm3": 3.005, "optical_permittivity_zz": 2.337, "gap_ev": {"r2scan": 4.198, "hse06": 5.393, "dielectric_dependent_pbe0": 8.074, "dielectric_dependent_pbe0_with_vibrations": 7.778}, "cations": {"Ge": {"anions_around": 4.13, "median_bond_angstrom": 1.752}, "Si": {"anions_around": 4.0, "median_bond_angstrom": 1.619}}, "largest_force_left_ev_angstrom": 0.05, "structure_from_learned_potential": {"lattice_angstrom": [[12.215, 0.0, 0.0], [0.0, 12.215, 0.0], [0.0, 0.0, 12.215]], "sites_fractional": [["Si", 0.7728, 0.389, 0.4749], ["Ge", 0.526, 0.9218, 0.3474], ["Ge", 0.9218, 0.2706, 0.7334], ["Ge", 0.3111, 0.6922, 0.1524], ["Si", 0.6084, 0.7409, 0.9824], ["O", 0.3263, 0.4613, 0.4232], ["O", 0.7054, 0.3364, 0.5765], ["O", 0.4847, 0.768, 0.0083], ["Si", 0.75, 0.8871, 0.8505], ["O", 0.8724, 0.5315, 0.2514], ["O", 0.844, 0.491, 0.5204], ["O", 0.0152, 0.5406, 0.9035], ["Ge", 0.1165, 0.0315, 0.0751], ["O", 0.5937, 0.1659, 0.6923], ["O", 0.3879, 0.263, 0.3516], ["O", 0.5852, 0.8474, 0.2401], ["O", 0.3885, 0.5869, 0.0865], ["O", 0.4372, 0.973, 0.9738], ["O", 0.3685, 0.6874, 0.284], ["Ge", 0.9238, 0.6725, 0.2333], ["O", 0.993, 0.683, 0.3628], ["Si", 0.7261, 0.6489, 0.8114], ["Ge", 0.0695, 0.0649, 0.3248], ["Ge", 0.8481, 0.2041, 0.3119], ["O", 0.9913, 0.2792, 0.8578], ["O", 0.1946, 0.5975, 0.1542], ["O", 0.6152, 0.6307, 0.3115], ["O", 0.0174, 0.0713, 0.8258], ["O", 0.0541, 0.1522, 0.028], ["Ge", 0.3969, 0.3413, 0.9549], ["O", 0.1783, 0.1077, 0.6356], ["Si", 0.3899, 0.3806, 0.6928], ["Ge", 0.8527, 0.5223, 0.6592], ["O", 0.0315, 0.9244, 0.0251], ["O", 0.1161, 0.1456, 0.4361], ["O", 0.6705, 0.8541, 0.9522], ["O", 0.6205, 0.9431, 0.4512], ["Si", 0.5834, 0.5188, 0.3668], ["O", 0.0516, 0.8132, 0.5356], ["Si", 0.3862, 0.8514, 0.9912], ["O", 0.816, 0.18, 0.7656], ["Ge", 0.7195, 0.0963, 0.7045], ["O", 0.3163, 0.8272, 0.1056], ["Ge", 0.2496, 0.1735, 0.7374], ["Si", 0.0594, 0.1735, 0.897], ["O", 0.3215, 0.8124, 0.8811], ["O", 0.0233, 0.7724, 0.1824], ["O", 0.9706, 0.1499, 0.2673], ["O", 0.2732, 0.4075, 0.9896], ["Si", 0.9045, 0.5508, 0.9772], ["Ge", 0.5062, 0.1837, 0.3287], ["O", 0.8578, 0.9403, 0.9035], ["O", 0.4309, 0.3822, 0.8211], ["O", 0.3538, 0.0889, 0.7884], ["O", 0.162, 0.6838, 0.7828], ["O", 0.3983, 0.2024, 0.9847], ["Ge", 0.9515, 0.9058, 0.5755], ["O", 0.8344, 0.8923, 0.491], ["O", 0.8051, 0.7556, 0.253], ["O", 0.5691, 0.2514, 0.2166], ["O", 0.2364, 0.0195, 0.9986], ["O", 0.8722, 0.4029, 0.7312], ["O", 0.8105, 0.5883, 0.8937], ["O", 0.1308, 0.8933, 0.8249], ["O", 0.7258, 0.578, 0.6993], ["O", 0.9268, 0.6489, 0.0683], ["O", 0.758, 0.0939, 0.5669], ["O", 0.2837, 0.3021, 0.6845], ["Ge", 0.281, 0.4912, 0.1048], ["Si", 0.367, 0.3894, 0.3218], ["Ge", 0.75, 0.0031, 0.4578], ["O", 0.8507, 0.2968, 0.4211], ["O", 0.929, 0.8887, 0.7124], ["O", 0.7671, 0.0874, 0.3403], ["O", 0.5803, 0.193, 0.4499], ["O", 0.1869, 0.2012, 0.8635], ["O", 0.4151, 0.8565, 0.4093], ["Ge", 0.6689, 0.7317, 0.2246], ["Si", 0.5613, 0.3738, 0.1662], ["Ge", 0.989, 0.9285, 0.8397], ["Si", 0.3317, 0.754, 0.3929], ["O", 0.9718, 0.7629, 0.891], ["O", 0.1572, 0.0448, 0.212], ["O", 0.2943, 0.397, 0.2139], ["O", 0.3408, 0.6674, 0.4954], ["O", 0.8139, 0.2893, 0.2021], ["O", 0.6699, 0.4454, 0.1556], ["O", 0.4922, 0.3846, 0.0556], ["O", 0.6611, 0.6845, 0.0907], ["O", 0.1567, 0.7386, 0.9883], ["O", 0.4791, 0.3358, 0.606], ["Ge", 0.5898, 0.253, 0.5803], ["Ge", 0.0672, 0.8017, 0.3928], ["Ge", 0.3489, 0.0783, 0.9326], ["Si", 0.1933, 0.785, 0.8666], ["O", 0.0212, 0.9338, 0.3536], ["O", 0.3636, 0.5007, 0.6371], ["O", 0.6128, 0.6551, 0.8801], ["O", 0.9567, 0.6179, 0.6871], ["O", 0.9813, 0.0441, 0.5597], ["O", 0.0095, 0.2448, 0.6198], ["O", 0.4961, 0.4421, 0.2797], ["Ge", 0.0256, 0.6488, 0.8084], ["Ge", 0.8137, 0.4288, 0.1704], ["O", 0.6895, 0.9756, 0.7702], ["O", 0.7617, 0.7725, 0.7823], ["Ge", 0.0258, 0.7733, 0.0382], ["O", 0.8722, 0.44, 0.0407], ["Si", 0.071, 0.1386, 0.5636], ["Si", 0.3843, 0.5438, 0.5129], ["O", 0.6831, 0.4352, 0.3861], ["O", 0.2089, 0.7966, 0.3726], ["O", 0.5134, 0.5372, 0.4762], ["O", 0.4803, 0.049, 0.2945]]}, "structure_after_r2scan": {"lattice_angstrom": [[12.764, -0.571, -0.244], [-0.571, 11.812, 0.024], [-0.244, 0.024, 12.154]], "sites_fractional": [["Si", 0.767, 0.3888, 0.4741], ["Ge", 0.5303, 0.9028, 0.3323], ["Ge", 0.9305, 0.2824, 0.7393], ["Ge", 0.2923, 0.6785, 0.1472], ["Si", 0.5974, 0.7312, 0.9719], ["O", 0.3399, 0.4384, 0.399], ["O", 0.705, 0.3334, 0.5779], ["O", 0.4769, 0.7565, 0.9716], ["Si", 0.7507, 0.8857, 0.8564], ["O", 0.8847, 0.5319, 0.2605], ["O", 0.835, 0.5028, 0.5179], ["O", 0.9945, 0.553, 0.9003], ["Ge", 0.1233, 0.0528, 0.0892], ["O", 0.6008, 0.1529, 0.689], ["O", 0.4, 0.2395, 0.3334], ["O", 0.601, 0.8452, 0.2293], ["O", 0.3977, 0.5882, 0.1351], ["O", 0.4365, 0.9755, 0.983], ["O", 0.261, 0.6816, 0.2834], ["Ge", 0.9267, 0.6813, 0.2517], ["O", 0.9889, 0.6984, 0.3855], ["Si", 0.7175, 0.6377, 0.8134], ["Ge", 0.071, 0.0855, 0.3382], ["Ge", 0.8456, 0.1998, 0.3188], ["O", 0.0044, 0.3011, 0.8631], ["O", 0.2026, 0.5654, 0.0897], ["O", 0.6279, 0.6313, 0.3121], ["O", 0.009, 0.0887, 0.8364], ["O", 0.0726, 0.1751, 0.0351], ["Ge", 0.4273, 0.3439, 0.9378], ["O", 0.1501, 0.0985, 0.6499], ["Si", 0.4056, 0.3606, 0.6774], ["Ge", 0.8413, 0.5295, 0.6584], ["O", 0.0289, 0.9396, 0.0469], ["O", 0.1181, 0.174, 0.4501], ["O", 0.6686, 0.8492, 0.9523], ["O", 0.6148, 0.9225, 0.4481], ["Si", 0.5881, 0.5136, 0.3629], ["O", 0.0433, 0.8368, 0.5607], ["Si", 0.3904, 0.8436, 0.9862], ["O", 0.8222, 0.1863, 0.7658], ["Ge", 0.7234, 0.0957, 0.7043], ["O", 0.3373, 0.8136, 0.1046], ["Ge", 0.2382, 0.1618, 0.7468], ["Si", 0.0667, 0.1945, 0.9032], ["O", 0.3045, 0.8255, 0.8845], ["O", 0.0344, 0.7656, 0.1947], ["O", 0.9645, 0.1536, 0.286], ["O", 0.3181, 0.4184, 0.9586], ["Si", 0.8942, 0.5566, 0.9775], ["Ge", 0.5139, 0.1701, 0.3161], ["O", 0.8575, 0.9438, 0.913], ["O", 0.461, 0.3717, 0.8017], ["O", 0.3279, 0.0724, 0.8025], ["O", 0.1412, 0.7061, 0.7887], ["O", 0.4139, 0.2047, 0.9819], ["Ge", 0.9388, 0.9176, 0.5782], ["O", 0.8253, 0.8844, 0.4921], ["O", 0.8111, 0.7563, 0.2421], ["O", 0.574, 0.244, 0.2046], ["O", 0.2439, 0.0334, 0.0319], ["O", 0.882, 0.4133, 0.7272], ["O", 0.7934, 0.5766, 0.8996], ["O", 0.1222, 0.9207, 0.8411], ["O", 0.7182, 0.5656, 0.6999], ["O", 0.9167, 0.6628, 0.0644], ["O", 0.7544, 0.0877, 0.5665], ["O", 0.2977, 0.2797, 0.6795], ["Ge", 0.3054, 0.4759, 0.0874], ["Si", 0.3795, 0.3672, 0.2999], ["Ge", 0.7424, 0.9909, 0.4591], ["O", 0.8411, 0.3005, 0.4239], ["O", 0.9162, 0.9122, 0.7157], ["O", 0.7611, 0.0761, 0.34], ["O", 0.585, 0.1799, 0.4413], ["O", 0.1885, 0.2162, 0.8648], ["O", 0.4157, 0.8249, 0.3713], ["Ge", 0.6766, 0.7298, 0.215], ["Si", 0.5755, 0.3728, 0.1595], ["Ge", 0.9812, 0.9394, 0.8466], ["Si", 0.3094, 0.7438, 0.3943], ["O", 0.968, 0.7793, 0.8928], ["O", 0.1553, 0.0835, 0.2278], ["O", 0.31, 0.3675, 0.1875], ["O", 0.3428, 0.646, 0.481], ["O", 0.8164, 0.2819, 0.2036], ["O", 0.686, 0.4473, 0.163], ["O", 0.5184, 0.3959, 0.0432], ["O", 0.6404, 0.6753, 0.0855], ["O", 0.1457, 0.7615, 0.0014], ["O", 0.4816, 0.3109, 0.5896], ["Ge", 0.5913, 0.2395, 0.5742], ["Ge", 0.0767, 0.8154, 0.4244], ["Ge", 0.3474, 0.0742, 0.9468], ["Si", 0.1781, 0.808, 0.8775], ["O", 0.0403, 0.9412, 0.3616], ["O", 0.3795, 0.4803, 0.619], ["O", 0.6061, 0.6403, 0.8724], ["O", 0.9358, 0.6439, 0.6858], ["O", 0.9659, 0.0606, 0.5406], ["O", 0.015, 0.2596, 0.6301], ["O", 0.5063, 0.4324, 0.2676], ["Ge", 0.0093, 0.6661, 0.8077], ["Ge", 0.8213, 0.4264, 0.1748], ["O", 0.6934, 0.9712, 0.7734], ["O", 0.7599, 0.7676, 0.7896], ["Ge", 0.0209, 0.784, 0.0497], ["O", 0.8728, 0.4398, 0.0451], ["Si", 0.0632, 0.1535, 0.57], ["Si", 0.3927, 0.5268, 0.4946], ["O", 0.6764, 0.4277, 0.3869], ["O", 0.2138, 0.8099, 0.4384], ["O", 0.517, 0.5344, 0.4649], ["O", 0.488, 0.0299, 0.2788]]}, "run_times": ["r²SCAN and HSE06 on the channel's crystal in our DFT code (8 atoms): 26 s on 16 vCPUs (Intel Xeon).", "melt, quench and vibrations of the glass with PET-MAD, 6 runs (114 atoms): 2,387 to 2,602 s each on 4 vCPUs (AMD EPYC).", "r²SCAN relaxation of the glass in our DFT code, 6 runs (114 atoms): 89 to 183 s each on 16 vCPUs (AMD EPYC).", "levels of the glass in our DFT code, once with HSE06 and twice with dielectric-dependent PBE0, 6 runs (114 atoms): 333 to 648 s each on 16 vCPUs (AMD EPYC, Intel Xeon).", "melt and quench of the insulator on the channel with PET-MAD, 10 runs (230 atoms): 925 to 3,990 s each on 16 vCPUs (AMD EPYC).", "r²SCAN relaxation of the stack in our DFT code, 10 runs (230 atoms): 112 to 563 s each on 16 vCPUs (AMD EPYC, Intel Xeon)."]}